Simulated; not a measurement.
{"formula": "CmPoBr", "space_group": "P4/nmm", "property": "refractive index and optical absorption", "method": {"name": "r²SCAN+rVV10 by independent particles, moved to HSE06's gap, without excitons, local fields, phonons or spin–orbit coupling", "program": "dft", "known_error": "In our test on PbTe, whose gap spin–orbit coupling nearly closes, this method falsely made it a solar cell of 28% efficiency."}, "notes": ["In a magnet one shift for all transitions is crude, and those within an ion's own shell, which colour many such crystals, are missing. With Cm and Po, spin–orbit coupling could lower the edge by anything from almost nothing to about 1.2 eV, and no value from this spectrum is corrected for that. If p, d or f levels of Cm and Po form a band edge, spin–orbit coupling mixes them, which can brighten a weak or forbidden transition, though not one that parity forbids, and can shrink the spread between polarisations. r²SCAN+rVV10 misplaces the f levels of Cm, so the transitions from or to them are unreliable.", "Spin–orbit coupling, which is left out, may change the gap and this spectrum.", "The onsets share the error of HSE06's gap. We have no test on such magnets, and in our tests on four magnetic dioxides of actinides HSE06 missed the measured gap by 0.3 eV on average.", "The remaining notes are on the crystal's structure and ground state.", "Nearly all the compounds of Cm and Po from which the hull is built are copies of like elements' compounds, so a missing competing phase is likelier than usual.", "Without spin–orbit coupling, the gap in r²SCAN+rVV10 of a compound of Pb, Bi or Po can be far wider than the real one, as it is in PbTe and Bi₂Te₃.", "With spin–orbit coupling a gap in r²SCAN+rVV10 is usually too narrow, so it needn't be nearer the real one than the gap without.", "r²SCAN+rVV10 can choose the wrong magnetic order, or give one to a crystal that really has none."], "caution": "Some of these results are doubtful; see the notes after them.", "values": {"refractive_index_at_long_wavelengths": 3.2, "electronic_permittivity": 10.2, "refractive_index_at_589_nm": 3.82, "refractive_index_at_589_nm_by_polarisation": {"across c": 3.94, "along c": 3.56}, "birefringence_at_long_wavelengths": 0.19, "birefringence_at_589_nm": 0.378, "abbe_number": null, "onset_of_direct_absorption_at_1_per_μm_eV": 1.06, "onset_above_band_gap_eV": 0.4, "onset_of_direct_absorption_at_10_per_μm_eV": 1.94, "direct_absorption_at_589_nm_per_μm": 15, "efficiency_of_an_ideal_solar_cell_0.5_μm_thick_by_direct_absorption_percent": 15.5}, "structure": {"origin_choice": 2, "cell": {"a": 4.609, "c": 8.392}, "sites": [["Cm", "2c", 0.25, 0.25, 0.2449], ["Po", "2c", 0.25, 0.25, 0.6345], ["Br", "2a", 0.75, 0.25, 0]], "relaxed_in": "r²SCAN+rVV10", "starting_structure": "a guess, made by putting other elements into another crystal's structure, with its cell estimated from like compounds, by learned potentials and a fit to DFT's volumes"}, "ground_state": {"method": "r²SCAN+rVV10", "program": "dft", "energy_above_hull_meV_per_atom": 45, "magnetic_order": "ferromagnetic", "kind_of_order_is_decided_in_this_method": false}, "notes_on_the_results": {"notes": ["Spin–orbit coupling takes much of r²SCAN+rVV10's gap, so this spectrum, which lacks it, may be far from the real one.", "Every transition is moved up by 0.17 eV, which makes the least direct gap 0.66 eV, as in HSE06. That is also its band gap.", "The transition across r²SCAN+rVV10's least direct gap, at Γ, is forbidden or nearly so: its Kane energy 2|p|²/m is under 0.01 eV. The first transition at that point whose mean Kane energy is 1 eV or more lies 1.06 eV higher.", "Direct absorption that is under 1 per μm, but can still matter in a thick piece, begins at the least direct gap of 0.66 eV.", "Some polarisation reaches 1 per μm at 1.02 eV, and at 1.66 eV all of them do, a spread of 0.64 eV. By axis, it is first reached at 1.02 eV across c and 1.66 eV along c. In between, the strongest absorption falls back to 1.5 per μm, at 1.23 eV.", "Up to 8 eV, the mean ε₂, smoothed by 0.1 eV, has peaks of 8.6 at 2.6 eV and 14 at 4.7 eV.", "Light of 589 nm lies above the direct gap, so the index there is the real part of a complex one, which we haven't tested and which can change fast with the wavelength. The mean index doesn't rise from 656 nm to 486, where it is 3.83 and 3.61, so it has no Abbe number.", "Sunlight (AM1.5G) offers 61.1 mA/cm² above the band gap of 0.66 eV, of which a film 500 nm thick on a mirror, with no reflection at its front, absorbs 43.9. With only the radiative loss of a perfect absorber with that gap, a film's efficiency would be 15.5%.", "Where absorption is strong near so narrow a direct gap, a small error in that gap changes the index greatly, even at long wavelengths. So the index, the permittivity and any birefringence may be far off.", "The remaining notes are on the crystal's structure and ground state.", "The magnetic order is undecided, since the lowest states are too close to rank with confidence.", "The gap depends on the order: in r²SCAN+rVV10 and on the same k-points, another state, with opposed spins and no net moment, has a gap that is 0.43 eV wider."]}, "run_times": {"this_property": ["HSE06 single point with band energies, 2 runs (6 atoms, 75 k-points, bands at 1 k-point, spin-polarised): 83 s to 1.9 min each on 16 vCPUs (Intel Xeon).", "PBEsol+U single point, 2 runs (6 atoms, 18 k-points, spin-polarised): 7 to 9 s each on 4 vCPUs (Intel Xeon).", "PBEsol+U search for the lowest filling of the orbitals (6 atoms, 18 k-points, spin-polarised, light settings): 7 s on 4 vCPUs (Intel Xeon).", "r²SCAN+rVV10 single point with independent-particle optics, 2 runs (6 atoms, 192 k-points, spin-polarised): 41 s (1 k-point for the optics, 33 empty bands) and 6.6 min (56 empty bands, k·p interpolation between the k-points) on 4 vCPUs (AMD EPYC).", "Together these used 84 vCPU-minutes."]}}